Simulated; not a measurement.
{"formula": "ZrTi2NiPd3As4", "space_group": "Pm", "property": "orbital make-up of the electronic states", "method": {"name": "r²SCAN, with Löwdin's projections of the states", "program": "our DFT code", "known_error": "In our tests on 61 crystals, our DFT code and VASP agreed within 0.05 eV on a centre and 1 point on a share nine times in ten, but another choice of orbitals often changes a share by 10 to 60% of itself, and typically moves a centre by 0.1 eV, or by 0.3 for an early metal's d and 0.7 for a metal's p."}, "notes": ["Our DFT code projects the states on free atoms' orbitals, made orthogonal by Löwdin's method, and our own script averages over energy, so counts and shares are approximate.", "A shell's centre is the mean energy of the middle 80% of its filled states, over all its element's atoms, and its marks are the means around their 10% and 90% points. Its count includes its share of the bonds, so a formally empty shell has one too.", "Energies are from the Fermi level, and states are counted down to −12 eV, or −17 for Zr 4d, Ti 3d, As 4s and As 4p. A shell may have gaps between its marks, so its centre is a mean and needn't be a level. Weight in a distant band can pull a mark far out, and the centre too.", "Densities of states are of both spins, and are converged to about 5%, except beside narrow peaks and in dips. Those at the Fermi level are averaged over about 0.1 eV, so beside a steep edge they take in its tail.", "The rest of the states lies in shells that aren't named, such as most elements' outer s, or in no orbital, as between the atoms. Most metals' empty p shells aren't projected on, so their neighbours' counts and shares take in part of that weight."], "structure": {"cell": {"a": 6.495, "b": 3.809, "c": 7.482, "beta": 89.9}, "sites": [["Zr", "1a", 0, 0, 0], ["Ti", "1a", 0.4955, 0, 0.1336], ["Ti", "1b", 0.5714, 0.5, 0.5068], ["Ni", "1b", 0.6703, 0.5, 0.8768], ["Pd", "1a", 0.4124, 0, 0.7593], ["Pd", "1a", 0.8841, 0, 0.3837], ["Pd", "1b", 0.1835, 0.5, 0.2658], ["As", "1a", 0.3011, 0, 0.4457], ["As", "1a", 0.7964, 0, 0.7009], ["As", "1b", 0.2924, 0.5, 0.9436], ["As", "1b", 0.7661, 0.5, 0.185]], "relaxed_in": "r²SCAN", "starting_structure": "a calculated one from the Open Quantum Materials Database"}, "values": {"filled_shells": {"Zr 4d": {"electrons_per_atom": 3.1, "centre_eV": -2.92, "lower_mark_eV": -7.8, "upper_mark_eV": -0.7}, "Ti 3d": {"electrons_per_atom": 2.9, "centre_eV": -2.3, "lower_mark_eV": -6.1, "upper_mark_eV": -0.6}, "Ni 3d": {"electrons_per_atom": 8.9, "centre_eV": -2.1, "lower_mark_eV": -3.9, "upper_mark_eV": -0.9}, "Pd 4d": {"electrons_per_atom": 9.2, "centre_eV": -3.78, "lower_mark_eV": -5.7, "upper_mark_eV": -1.7}, "As 4s": {"electrons_per_atom": 1.6, "centre_eV": -12.14, "lower_mark_eV": -12.9, "upper_mark_eV": -7.7}, "As 4p": {"electrons_per_atom": 3.8, "centre_eV": -4.22, "lower_mark_eV": -6.4, "upper_mark_eV": -1.2}}, "states_at_the_fermi_level_per_eV_per_atom": 0.16, "mean_states_per_eV_per_atom_in_ranges_from_the_fermi_level": {"−1.5 to 0 eV": 0.6, "−0.3 to 0 eV": 0.17, "0 to 0.3 eV": 0.44, "0 to 1.5 eV": 0.75}, "shares_at_the_fermi_level_percent": {"Ti 3d": 42, "As 4p": 15, "Zr 4d": 15, "Pd 4d": 13, "Ni 3d": 10, "As 4s": 1, "the rest": 4}, "states_at_the_fermi_level_per_eV_per_atom_of_its_element": {"Zr 4d": 0.26, "Ti 3d": 0.37, "Ni 3d": 0.18, "Pd 4d": 0.077, "As 4s": 0.004, "As 4p": 0.067}}, "ground_state": {"method": "r²SCAN", "program": "our DFT code", "energy_above_hull_meV_per_atom": 32, "magnetic_order": "none"}, "notes_on_the_results": {"notes": ["Within 1.5 eV of the Fermi level the density of states, per eV and atom and averaged over about 0.1 eV, is highest (1.10) at +0.50 eV. Within 1.5 eV of the Fermi level it is lowest (0.15) at −0.05 eV."]}, "run_times": {"this_property": ["Our DFT code, r²SCAN single point with density of states (11 atoms, 270 k-points, 1,530-point k-mesh for the density of states): 91 s on 16 vCPUs (Intel Xeon)."]}}